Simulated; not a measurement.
{"formula": "GeSe2", "space_group": "I-42d", "property": "point defect", "of": {"defect": "F on Se's site"}, "method": {"name": "r²SCAN+rVV10 supercell at one k-point, searched from several starting structures in PBEsol, corrected for its size, and set against HSE06's band edges, with the energies of the states that are stable or nearly so from a larger supercell of 96 atoms", "program": "VASP 6.6.1, with our DFT code for the band edges and the permittivity, and pydefect 0.10.1 for the correction", "known_error": "Twenty donors' levels were 0.15 eV from measured ones on average, but the seven deeper than 0.1 eV were 0.4 off and the worst 1.4, and localised holes were up to 0.8 eV too deep; formation energies were 0.5 eV off for Schottky and Frenkel pairs, nearly all in halides, and a like calculation of neutral oxygen vacancies was 0.8 eV off; those tests had no larger supercell."}, "notes": ["Charges from +1 to −1 were calculated, in a supercell of 48 atoms whose images lie 11.6 Å apart. There, at one mean-value k-point, away from Γ, VASP relaxed eight defect structures with PBEsol, and then, with r²SCAN+rVV10, the best at each charge that the defect held. A relaxation stops, often at its first step in the second functional, once it is predicted to gain under 4 meV more in the first or 8 meV in the second, and that gain is counted. One that runs out of steps may have up to 50 meV left. The size correction (after Kumagai and Oba) uses a static permittivity of 9.4 to 10.5 by axis.", "The remaining notes are on the crystal's structure and ground state.", "The gap in r²SCAN+rVV10 is typically 20 to 30% too narrow, by our tests."], "caution": "Some of these results are doubtful; see the notes after them.", "structure": {"cell": {"a": 5.796, "c": 9.631}, "sites": [["Ge", "4a", 0, 0, 0], ["Se", "8d", 0.2475, 0.25, 0.125]], "relaxed_in": "r²SCAN+rVV10", "starting_structure": "a calculated one from the Materials Project"}, "values": {"host_band_gap_eV": 2.37, "stable_charges": [1, 0, -1], "transition_levels": [{"charges": "+1/0", "above_valence_band_eV": null, "below_conduction_band_eV": null}, {"charges": "0/-1", "above_valence_band_eV": 1.21, "below_conduction_band_eV": 1.17, "kind": "hole localised at the defect"}], "formation_energy_with_fermi_level_at_valence_band_top_eV": {"+1": 0.26, "0": 1.12, "-1": 2.33}, "formation_energy_with_fermi_level_in_mid_gap_eV": 1.12, "growth_for_these_energies": {"favours_the_defect": "most", "chemical_potentials_from_elements_at_0_K_eV": {"F": -3.31, "Se": -0.42}, "in_equilibrium_with": ["solid GeSe from Alexandria", "solid Ge₃F₈ from the Materials Project"]}, "unpaired_electrons": {"+1": 0, "0": 1, "-1": 0}}, "ground_state": {"method": "r²SCAN+rVV10", "program": "our DFT code", "energy_above_hull_meV_per_atom": 0, "magnetic_order": "none"}, "notes_on_the_results": {"notes": ["Aligned by the mean electrostatic potential, HSE06's valence-band top lies 0.26 eV below r²SCAN+rVV10's, and its conduction-band bottom 0.30 eV above r²SCAN+rVV10's, whose gap is 1.80 eV with the supercell's settings. Unless it is said below, a deep level stays put while those edges move, so its depth changes by that edge's shift.", "With r²SCAN+rVV10, VASP also relaxed the states that are stable or nearly so in a larger supercell, of 96 atoms whose images lie 15.1 Å apart, and corrected them likewise. That changed their energies by −0.01 eV at +1, −0.02 eV at 0, −0.04 eV at 0 with the hole trapped and −0.01 eV at −1. The results include those changes, while the structures, the relaxation that follows a capture and any other state's energy are the first cell's. Counting from the valence-band top, the first cell alone gave (+1/0) unsettled at 0.89 eV; (0/−1) at 1.17 eV.", "The level (+1/0) isn't settled, since if the localised hole comes out too deep, it comes out too near the valence band. The crossing (+1/−1) doesn't depend on that, and lies 1.04 eV above the valence-band top. At the level (0/−1) the hole is localised on and around one Ge (one with 3 Se neighbours). Its energy is taken from the orbital that it empties, in the distorted cell with that orbital filled, since r²SCAN would spread it out, and moves with the valence-band top from r²SCAN to HSE06.", "At a charge of +1, it has 2 Ge at 2.01 Å, where Se had 2 Ge at 2.37 Å, and lies 1.0 Å off the site. At a charge of −1, it has 1 Ge at 1.78 Å, where Se had 2 Ge at 2.37 Å, and lies 1.1 Å off the site. At a charge of 0 the defect has the localised hole. 34% of its orbital is on one Ge, with 42% in all on three Se nearby. The Ge's 3 bonds to Se, of 2.50 to 2.53 Å, shorten by 0.10 Å. The Ge moves 0.37 Å relative to those neighbours.", "The following capture's numbers are only for information, and aren't settled, since the carrier is loosely trapped, and in GaN such a one's emission came out 0.8 eV too low. At a charge of 0 the defect can capture an electron from the conduction-band bottom, which frees 1.17 eV. The atoms then move, by 6.1 amu^½ Å in mass-weighted distance, and give 0.52 eV to phonons, so the emission peaks at 0.65 eV. Of that relaxation, 0.07 eV is the correction for the cell's size, mostly for the ions' polarisation beyond it. The motion and its forces are only those within the cell. By the forces that set off that motion, the phonons' mean energy is 24 meV, and so the Huang–Rhys factor is 22. That makes the band 0.26 eV wide at half its height in the cold, and 0.40 eV at 300 K. The two states' parabolas cross 0.20 eV up, which is the classical barrier to capture without light. Any error in HSE06's gap passes into these energies.", "These numbers aren't settled, and are only for information. Counted from the valence-band top, the runs put the level (+1/0) at 0.86 eV.", "F₂ is taken as no richer than at 1000 K and 1 bar, and all else is at 0 K. With the Fermi level less than 0.04 eV below the conduction-band bottom its energy is below zero, so it would form until it had pushed the Fermi level back.", "In GaN, two holes that spread as far over their neighbours as this one still came out about 0.2 eV too deep in the larger supercell. The charge 0 is stable by only 0.17 eV, which is within this method's error, so it may not be stable at all. Only the nearest neighbours are listed, so longer bonds may be left out."]}, "run_times": {"this_property": ["Our DFT code, r²SCAN single point, 2 runs (6 atoms): 5 s (75 k-points) and 11 s (245 k-points) on 4 vCPUs (Intel Xeon 6975P-C).", "Our DFT code, r²SCAN single point with band energies, 3 runs (6 atoms): from 4 s (5×5×5 k-mesh, bands at 4 k-points) to 8 s (75 k-points, bands at 29 k-points) on 4 vCPUs, summing to 18 s.", "Our DFT code, HSE06 single point with band energies (6 atoms, 75 k-points, bands at 8 k-points): 40 s on 16 vCPUs (AMD EPYC).", "Our DFT code, r²SCAN DFPT Γ-point phonons, permittivity and Born charges with their ground state (6 atoms, 5×5×5 k-mesh, 5×5×5 k-mesh for the density and further k-points of its own for the field's response): 64 s on 4 vCPUs (Intel Xeon 6975P-C).", "pydefect, finite-size charge corrections, 13 runs: 2 to 3 s each on 4 vCPUs (AMD EPYC), summing to 27 s.", "Its runs, timed or not, include those on the perfect crystal, and any on an element, but not those behind its hull of competing phases."]}}